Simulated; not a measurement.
{"formula": "Cu2ZrTeSe2", "space_group": "C2/m", "property": "effective masses", "method": {"name": "r²SCAN without spin–orbit coupling or phonons, as the bare bands' conductivity masses, averaged over each edge's carriers at 300 K", "program": "The DFT code and BoltzTraP2 26.3.1"}, "notes": ["A carrier's mass is the harmonic mean over directions.", "The distance to the next band is the least at one k-point, among the states within 0.1 eV of the edge.", "Spin–orbit coupling on its heavy atoms can change the masses markedly.", "Coordinates of k are in the reciprocal axes of the conventional cell.", "The remaining notes are on the crystal's structure and ground state.", "r²SCAN puts Cu's and Ag's filled d levels too high, so such a compound's gap is typically 0.6 to 1.1 eV too narrow, and can close."], "caution": "Some of these results are doubtful; see the notes after them.", "values": {"electron_mass_mₑ": 0.51, "electron_masses_by_direction_mₑ": {"along b": 0.23, "at 28° from [101]": 0.94, "at 24° from [10−1]": 2.5}, "electron_density_of_states_mass_mₑ": 0.81, "effective_density_of_conduction_states_at_300_K_per_cm3": 1.8e+19, "conduction_bottom_at": "zone-boundary point k = (0, 0, 0.5)", "distance_to_the_next_conduction_band_eV": 0.52, "hole_mass_mₑ": 0.47, "hole_masses_by_direction_mₑ": {"along b": 0.21, "at 11° from [10−1]": 1.0, "at 30° from the normal to the ab plane": 1.3}, "hole_density_of_states_mass_mₑ": 0.63, "effective_density_of_valence_states_at_300_K_per_cm3": 1.2e+19, "valence_top_at": "Γ", "distance_to_the_next_valence_band_eV": 0.19}, "structure": {"cell": {"a": 19.892, "b": 3.933, "c": 6.988, "beta": 99.03}, "sites": [["Cu", "4i", 0.0505, 0, 0.1472], ["Cu", "4i", 0.288, 0, 0.5615], ["Zr", "4i", 0.3478, 0, 0.9567], ["Te", "4i", 0.0783, 0, 0.7971], ["Se", "4i", 0.2466, 0, 0.2193], ["Se", "4i", 0.4094, 0, 0.6621]], "relaxed_in": "r²SCAN", "starting_structure": "a calculated one from the Open Quantum Materials Database"}, "ground_state": {"method": "r²SCAN", "program": "dft", "energy_above_hull_meV_per_atom": 54, "magnetic_order": "none"}, "notes_on_the_results": {"notes": ["The gap of these bands, 0.15 eV, is well under HSE06's with spin–orbit coupling, 0.46, so a light band's mass is probably too light."], "on_the_method": {"known_error": "These bands' gap is far from HSE06's, which our tests don't cover, and a light band's mass can then be off by a factor of two or more."}}, "run_times": {"this_property": ["r²SCAN single point with band energies, 6 runs (12 atoms, 96 k-points): from 11 s (bands at 64 k-points) to 43 s (bands at 320 k-points) on 16 vCPUs, summing to 2.2 min.", "BoltzTraP2, band interpolation and Boltzmann transport (12 atoms, 5 bands, 588 irreducible k-points): 25 s on 4 vCPUs (Intel Xeon).", "Together these used 37 vCPU-minutes."]}}